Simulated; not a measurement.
{"formula": "NaV2Se3S", "space_group": "Pm", "property": "magnetic ground state among collinear orders", "method": {"name": "r²SCAN", "program": "dft", "known_error": "On metals of V to Ni other than oxides and halides in our tests, it told rightly whether a magnet has a net moment or is an antiferromagnet in 82 of 96, made strong magnets' net moments 14% too large on average, and gave moments to 13 of 22 that have no magnetic order. Its competing phases and elements may have used any of our builds. Put on one zero, their energies agreed within 0.13 meV per atom in nine of ten, but about one magnetic run in fifty ended in another state."}, "notes": ["The moments are spins alone, and a site's is that within a sphere whose radius is about 0.4 of its atom's shortest bond.", "A label such as V1 counts that element's sites, in the structure's order.", "The polarisation is averaged over about 0.1 eV.", "Moments that are too large can reverse the polarisation's sign, as they do in iron.", "In our tests r²SCAN made most magnetic metals' net moments too large, a few by over half. A weak moment can be several times too large, and even a large one may not be real."], "caution": "Some of these results are doubtful; see the notes after them.", "structure": {"cell": {"a": 6.079, "b": 3.53, "c": 7.691, "beta": 109.13}, "sites": [["Na", "1a", 0, 0, 0], ["V", "1a", 0.1493, 0, 0.4933], ["V", "1b", 0.7069, 0.5, 0.4756], ["Se", "1a", 0.5886, 0, 0.6725], ["Se", "1b", 0.1058, 0.5, 0.7092], ["Se", "1b", 0.2719, 0.5, 0.2982], ["S", "1a", 0.7713, 0, 0.2864]], "relaxed_in": "r²SCAN", "starting_structure": "a calculated one, made by putting other elements into a structure from the Materials Project or the Crystallography Open Database and relaxing it with the learned potential PET-OMat"}, "values": {"magnetic_order": "ferromagnetic", "kind_of_order_is_decided_in_this_method": false, "net_moment_μB_per_formula_unit": 3.02, "magnetisation_T": 0.23, "site_moments_μB": {"V1": 1.54, "V2": 1.49, "Se1": -0.15, "Se2": -0.13, "Se3": -0.11, "S": -0.11}, "spin_polarisation_at_fermi_level_percent": 95, "list_of_orders": [{"order": "parallel spins", "energy_meV_per_magnetic_atom": 0}, {"order": "spins opposed in none of the V1–V2 pairs at 3.18 Å, none at 3.86 Å and all at 7.41 Å", "energy_meV_per_magnetic_atom": 0.9}, {"order": "spins opposed in none of the V1–V2 pairs at 3.18 Å, all at 3.86 Å and all at 7.41 Å", "energy_meV_per_magnetic_atom": 47}, {"order": "spins opposed in none of the V1–V2 pairs at 3.18 Å, all at 3.86 Å and none at 7.41 Å", "energy_meV_per_magnetic_atom": 47}, {"order": "spins opposed in all of the V1–V2 pairs at 3.18 Å, none at 3.86 Å and none at 7.41 Å", "energy_meV_per_magnetic_atom": 161}]}, "ground_state": {"method": "r²SCAN", "program": "dft", "energy_above_hull_meV_per_atom": 14}, "notes_on_the_results": {"notes": ["By their coarse meshes of k-points, the list's energies can be several meV off.", "One spin's valence bands overlap the other's conduction bands, or nearly do, so the crystal isn't a half-metal. For that and for its polarisation, the Fermi level is found with no smearing, since smearing would put it beyond both of those edges.", "The magnetic order is undecided, since the lowest states are too close to rank with confidence. One of them has opposed spins and no net moment, and the values are for another.", "This is the lowest state found from 13 collinear starts. The list's distances and energies, per V, are from rougher runs with fewer k-points, on the structure relaxed from parallel spins. With the full k-points, and relaxed only where that promised a gain, the best other state lies 0.9 meV per V higher. The list leaves out further states, from +61 up.", "The majority spin has a gap of 0.21 eV, with the Fermi level within 0.05 eV of its upper edge.", "The ground state's bands, in r²SCAN, touch or overlap only slightly, and that functional can close a real gap."]}}